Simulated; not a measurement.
{"formula": "SeS2", "space_group": "C2", "property": "infrared spectrum", "method": {"name": "r²SCAN+rVV10, from the harmonic vibrations at Γ and the Born charges, with the response to a field in r²SCAN", "program": "dft", "known_error": "In our tests of r²SCAN on 200 measured infrared and Raman lines of 41 crystals, half of the frequencies were within 1.6% and nine in ten within 7%, soft ones worst, but no intensity was compared with a measurement."}, "notes": ["By symmetry, the optical modes are 3A + 3B, seen in both Raman and infrared spectra.", "Only a few kinds of bond are examined in naming a mode's motion, so it may also stretch others.", "The lines are at their harmonic, transverse frequencies. Stability away from Γ wasn't calculated. Intensities are areas, averaged over directions and for a mole of the formula as it's written. A relative one has the largest as 100. Brackets give the direction of the field that is absorbed. Only the main shares of the kinetic energy are given.", "The remaining notes are on the crystal's structure and ground state.", "The gap in r²SCAN+rVV10 is typically 20 to 30% too narrow, by our tests."], "values": {"infrared_active_lines": 6, "strongest_line_cm-1": 207, "its_intensity_km_per_mol": 21.3, "total_intensity_km_per_mol": 48.2, "highest_polar_longitudinal_frequency_cm-1": 438, "lines": [{"frequency_cm-1": 122, "symmetry": "B (⊥ b)", "relative_intensity": 49, "raman_active": true, "kinetic_energy": "S 66%, Se 34%"}, {"frequency_cm-1": 207, "symmetry": "A (∥ b)", "relative_intensity": 100, "raman_active": true, "kinetic_energy": "S 69%, Se 31%"}, {"frequency_cm-1": 216, "symmetry": "B (⊥ b)", "relative_intensity": 34, "raman_active": true, "kinetic_energy": "S 81%, Se 19%"}, {"frequency_cm-1": 300, "symmetry": "B (⊥ b)", "relative_intensity": 25, "raman_active": true, "kinetic_energy": "S 63%, Se 37%"}, {"frequency_cm-1": 367, "symmetry": "A (∥ b)", "relative_intensity": 2, "raman_active": true, "kinetic_energy": "S 88%"}, {"frequency_cm-1": 438, "symmetry": "A (∥ b)", "relative_intensity": 17, "raman_active": true, "kinetic_energy": "S 98%", "motion": "stretches S–S"}]}, "structure": {"cell": {"a": 7.698, "b": 4.287, "c": 4.612, "beta": 90.78}, "sites": [["Se", "2a", 0, 0, 0], ["S", "4c", 0.0955, 0.3271, 0.3458]], "relaxed_in": "r²SCAN+rVV10", "starting_structure": "a calculated one from the Alexandria database"}, "ground_state": {"method": "r²SCAN+rVV10", "program": "dft", "energy_above_hull_meV_per_atom": 49, "magnetic_order": "none"}, "notes_on_the_results": {"notes": ["The Born charges, as means over directions and each element's atoms, are 0.35 for Se and −0.18 for S. A line's dipole needn't follow from the mean Born charges, since their principal values run from −0.45 to 0.86 for Se and from −0.63 to 0.23 for S."]}, "run_times": {"this_property": ["r²SCAN+rVV10 finite-difference Γ-point phonons with their ground state (3 atoms, 200 k-points): 17 s on 16 vCPUs (AMD EPYC).", "r²SCAN DFPT permittivity and Born charges with their ground state (3 atoms, 200 k-points, further k-points of its own for the field's response): 39 s on 4 vCPUs (AMD EPYC).", "Together these used 7.1 vCPU-minutes."]}}